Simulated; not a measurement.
{"formula": "La2Ir3AuSn4", "space_group": "P-4m2", "property": "Mössbauer parameters", "of": {"nucleus": "119Sn"}, "method": {"name": "r²SCAN", "program": "dft", "known_error": "In our tests its isomer shifts missed 27 measured ones by 0.12 mm/s on average, and its splittings were typically a quarter off, and too large for tin(II)."}, "notes": ["The parameters are for atoms at rest. Velocities are for the γ ray of 23.87 keV. The splitting has the sign of eQVzz, for the excited level's tabulated quadrupole moment Q of −132 mb (Stone, IAEA, INDC(NDS)-0833, 2021). A site's number counts its element's sites in the structure's order.", "The isomer shift is against CaSnO₃ or SnO₂, from the density at the nucleus by a straight line that is fitted to the measured shifts of 27 sites. How well it ranks similar crystals hasn't been tested.", "Spin–orbit coupling is left out, which can move the gradients at and beside Ir, Au and Sn. In our tests it moved some heavy elements' by next to nothing, and Bi's in Bi₂Se₃ by over half."], "values": {"sites": {"Sn1": {"isomer_shift_mm_per_s": 1.54, "quadrupole_splitting_mm_per_s": 0.55, "Vzz_1e21_V_per_m2": -6.66, "asymmetry": 0, "Vzz_axis": "along c"}, "Sn2": {"isomer_shift_mm_per_s": 1.56, "quadrupole_splitting_mm_per_s": 0.56, "Vzz_1e21_V_per_m2": -6.78, "asymmetry": 0, "Vzz_axis": "along c"}, "Sn3": {"isomer_shift_mm_per_s": 1.59, "quadrupole_splitting_mm_per_s": -0.76, "Vzz_1e21_V_per_m2": 8.83, "asymmetry": 0.46, "Vzz_axis": "at right angles to c"}}, "mean_isomer_shift_mm_per_s": 1.57}, "structure": {"cell": {"a": 4.578, "c": 10.762}, "sites": [["La", "2g", 0, 0.5, 0.254], ["Ir", "1a", 0, 0, 0], ["Ir", "2g", 0, 0.5, 0.6273], ["Au", "1b", 0.5, 0.5, 0], ["Sn", "1c", 0.5, 0.5, 0.5], ["Sn", "1d", 0, 0, 0.5], ["Sn", "2g", 0, 0.5, 0.8665]], "relaxed_in": "r²SCAN", "starting_structure": "a calculated one from the Alexandria database"}, "ground_state": {"method": "r²SCAN", "program": "dft", "energy_above_hull_meV_per_atom": 47, "magnetic_order": "none"}, "notes_on_the_results": {"notes": ["By Löwdin's projections, Sn1's valence shell holds 1.33 s and 2.75 p electrons, of which the p orbital along the axis of Vzz holds 1.00 electrons, and the two across it 0.87 each on average; Sn2's valence shell holds 1.34 s and 2.74 p electrons, of which the p orbital along the axis of Vzz holds 1.00 electrons, and the two across it 0.87 each on average; Sn3's valence shell holds 1.41 s and 2.92 p electrons, of which the p orbital along the axis of Vzz holds 0.98 electrons, and the two across it 0.97 each on average. These counts move charge from anions to cations, so they compare only between sites with like neighbours, and to about 0.03 electron. In our tests an imbalance of under 0.2 electron followed the gradient poorly. In a few test crystals an s electron was worth about +3.6 mm/s of shift, and a p electron −0.4."]}, "run_times": {"this_property": ["r²SCAN single point with electric field gradients (10 atoms, 1,690 k-points): 29 s on 16 vCPUs (AMD EPYC).", "r²SCAN single point with electric field gradients (10 atoms, 784 k-points): 48 s on 4 vCPUs (AMD EPYC).", "r²SCAN single point (10 atoms, 384 k-points, spin-polarised): 62 s on 16 vCPUs (AMD EPYC).", "Together these used 27 vCPU-minutes."]}}